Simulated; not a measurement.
{"title": "Hf dissolved in Al", "series": ["Guests in Al, on the host's site", "Hf in elemental metals, on the host's site"], "method": "Plane-wave PAW DFT in our DFT code, in a neutral periodic cell of the ideal crystal, of fixed size, at 0 K, with no zero-point energy or spin–orbit coupling. The learned potential PET-MAD-S 1.6 proposed starting structures, and gives none of the values. r²SCAN relaxed them with quicker settings: a 2×2×2 k-mesh, a smearing of 0.2 eV, coarser grids, larger cores for a host's late metals, and plane waves that fade out around 390 eV. r²SCAN's energies are single points at those structures, on a 9×9×9 mesh (interpolated from a coarser one) with that cutoff at 390 eV and a search for lower electronic and magnetic states, and are extrapolated from a smearing of 0.1 eV to none. PBEsol, RPBE and optB86b-vdW gave single points on the coarse mesh, with spin only where r²SCAN has moments and with those structures stretched to each one's own lattice, and take r²SCAN's correction for the mesh.", "definitions": "A solution energy is that of putting one guest atom in the crystal, and is positive where that costs energy. The guest comes from hexagonal close-packed Hf. A removed host atom joins the host. A relaxation volume is by how much the defect would swell a free crystal, from the cell's pressure. The strain energy is roughly what that swelling would take off the solution energy, and hasn't been taken off. A route's highest saddle includes the making of any vacancy, and so is its activation energy in equilibrium, along its easiest direction. Routes and sites that aren't listed aren't compared, and may be lower.", "known_errors": "These solution energies haven't been checked against measurements. In metals, solutes' activation energies by vacancies were on average 6% off the measured ones, and their differences 74%. That misses our mark for the differences. In tests, a final mesh 1.6 times as dense moved 9 solution energies by 0.03 eV on average (0.9% of their size, and 0.06 eV at most). Cells of twice the size moved 15 solution energies by 0.05 eV on average (1.4% of their size, and 0.19 eV at most). VASP in our DFT code's place moved 9 solution energies by 0.01 eV on average (0.3% of their size, and 0.03 eV at most).", "host": {"name": "Al", "structure": "face-centred cubic", "space_group": "Fm-3m (225)", "r²SCAN lattice constants, Å": [3.995, 3.995, 3.995], "r²SCAN bulk modulus, GPa": 91, "supercell": "108 sites, at least 11.98 Å from their images"}, "sites": {"on the Al site": {"solution energy, eV": {"r²SCAN": -0.9, "PBEsol": -0.86, "RPBE": -0.77, "optB86b-vdW": -0.82}, "agreement": "r²SCAN, PBEsol, RPBE and optB86b-vdW put it from -0.90 to -0.77 eV, a spread of 14% of r²SCAN's value.", "in r²SCAN": {"guest's nearest atoms' distances, Å": {"Al": [2.85, 2.85, 2.85, 2.85, 2.85, 2.85, 2.85, 2.85, 2.85, 2.85, 2.85, 2.85]}, "guest's moment, μB": 0.0, "relaxation volume, Å³": 7.4, "those distances in the perfect crystal, Å": {"Al": [2.82, 2.82, 2.82, 2.82, 2.82, 2.82, 2.82, 2.82, 2.82, 2.82, 2.82, 2.82]}, "guest's distance from the site, Å": 0.0, "largest move of a host atom, Å": 0.03, "strain energy of the fixed cell, eV": 0.01, "atoms around the guest (x y z from it, Å)": "Al -2.02 -2.02 0.00; Al -2.02 0.00 2.02; Al -2.02 0.00 -2.02; Al 0.00 -2.02 -2.02; Al 0.00 -2.02 2.02; Al 2.02 -2.02 0.00; Al -2.02 2.02 0.00; Al 2.02 0.00 2.02; Al 0.00 2.02 -2.02; Al 0.00 2.02 2.02; Al 2.02 0.00 -2.02; Al 2.02 2.02 0.00"}}}, "compared": {"each route's highest saddle over the guest on its lowest site, eV": {"by vacancies": {"r²SCAN": 2.16, "PBEsol": 2.01, "RPBE": 1.78, "optB86b-vdW": 1.81}}}, "run_times": ["r²SCAN relaxation of the perfect supercell, in our DFT code (108 atoms): 19 s on 16 vCPUs (AMD EPYC).", "r²SCAN single points at the full cutoff, on the fine mesh with a search for lower electronic states, and on the coarse mesh, in our DFT code, 2 runs (108 atoms): 17 to 26 s each on one H100.", "single points in PBEsol, RPBE, optB86b-vdW, in our DFT code, 2 runs (108 atoms): 7 to 10 s each on one H100.", "relaxations of a reference crystal or molecule in each functional, in our DFT code, 4 runs (1 to 2 atoms): 5 to 22 s each on 8 vCPUs (AMD EPYC, Intel Xeon).", "a search for single sites' forms with the learned potential PET-MAD-S 1.6, which only proposes structures (108 atoms): 110 s on 4 vCPUs (AMD EPYC).", "r²SCAN relaxations of one site, in our DFT code (108 atoms): 25 s on 8 vCPUs (AMD EPYC 9755)."]}